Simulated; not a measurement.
{"formula": "Ni6AlAs", "space_group": "P4/mmm", "property": "band gap", "method": {"name": "HSE06, without phonons or spin–orbit coupling", "program": "dft", "known_error": "In our tests HSE06 closed several narrow gaps, of up to 0.3 eV, and an optical one of 0.75 eV. A zero can also be false where the real crystal has a lower symmetry."}, "notes": ["The run keeps the crystal's symmetry, so it could miss a gap that needs orbitals or charges to order."], "caution": "The crystal's structure or ground state is in some doubt; see the notes after the results.", "structure": {"cell": {"a": 3.523, "c": 7.105}, "sites": [["Ni", "1a", 0, 0, 0], ["Ni", "1b", 0, 0, 0.5], ["Ni", "4i", 0, 0.5, 0.2504], ["Al", "1c", 0.5, 0.5, 0], ["As", "1d", 0.5, 0.5, 0.5]], "relaxed_in": "r²SCAN", "starting_structure": "a calculated one, made by putting other elements into a structure from the Materials Project or the Crystallography Open Database and relaxing it with the learned potential PET-OMat"}, "values": {"band_gap_eV": 0.0, "sizes_of_the_largest_moments_within_atomic_spheres_μB": {"Ni": 0.79}}, "ground_state": {"method": "r²SCAN", "program": "dft", "energy_above_hull_meV_per_atom": 28, "band_gap_eV": 0.0, "magnetic_order": "antiferromagnetic", "kind_of_order_is_decided_in_this_method": false}, "notes_on_the_results": {"notes": ["The remaining notes are on the crystal's structure and ground state.", "The magnetic order is undecided, since the lowest states are too close to rank with confidence. Only some starts reach its moments, and DFT often gives such a metal moments that the real one lacks, so this one's may not be real."]}, "run_times": {"this_property": ["HSE06 single point with band energies (16 atoms, 98 k-points, bands at 9 k-points, spin-polarised): 28 min on 16 vCPUs (AMD EPYC)."]}}